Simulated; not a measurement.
{"formula": "MgMn2O4", "space_group": "I4_1/a", "property": "Bader charges", "method": {"name": "r²SCAN+U (U = 1.7 eV on Mn), with Bader's analysis of the density", "program": "our DFT code", "known_error": "In our tests on over 100 crystals, our DFT code's and VASP's mean charges of an element differed by 0.01 e in the median, and by about 0.3 e at most, in perchlorates, where our DFT code's match a calculation with all the electrons."}, "notes": ["A Bader charge is not an oxidation state: in a salt it's usually smaller, and in an alloy it also counts how the atoms share the space.", "Our own script averages the atoms' charges, and gives any maximum of the density on a bond between two like atoms of a non-metal or metalloid to those atoms.", "The remaining notes are on the crystal's structure and ground state.", "In our tests on oxides, the gap in r²SCAN with a U missed measured ones by 0.5 eV on average, and was about as often too wide as too narrow.", "r²SCAN+U can choose the wrong magnetic order, or give one to a crystal that really has none."], "caution": "The crystal's structure or ground state is in some doubt; see the notes after the results.", "values": {"mean_charges_e": {"Mg": 1.75, "Mn": 1.82, "O": -1.35}, "mean_basin_volumes_Å3": {"Mg": 5.3, "Mn": 7.8, "O": 13.7}}, "structure": {"origin_choice": 2, "cell": {"a": 6.098, "c": 8.138}, "sites": [["Mg", "4a", 0, 0.25, 0.125], ["Mn", "8d", 0, 0, 0.5], ["O", "16f", 0.0294, 0.0146, 0.7343]], "relaxed_in": "r²SCAN+U (U = 1.7 eV on Mn)", "starting_structure": "a calculated one from the Materials Project"}, "ground_state": {"method": "r²SCAN+U", "program": "our DFT code", "energy_above_hull_meV_per_atom": 18, "magnetic_order": "antiferromagnetic"}, "notes_on_the_results": {"notes": ["The remaining notes are on the crystal's structure and ground state.", "The crystal lies 18 meV per atom above another structure of this formula, a measured one (COD 1528844) in space group I4_1/amd.", "In rougher runs, whose k-points may differ, another magnetic order lies only 0.8 meV per Mn below the one that is given, and has a gap in r²SCAN+U that is about 0.4 eV wider."]}, "run_times": {"this_property": ["Our DFT code, r²SCAN+U single point with Bader charges (14 atoms, 288 k-points, spin-polarised): 24 s on 16 vCPUs (AMD EPYC)."]}}